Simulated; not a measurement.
{"formula": "CsAl(SO4)2", "space_group": "P-3m1", "property": "effective masses", "method": {"name": "r²SCAN without spin–orbit coupling or phonons, as the bare bands' conductivity masses, averaged over each edge's carriers at 300 K", "program": "The DFT code and BoltzTraP2 26.3.1", "known_error": "We have no test on bands as narrow as its holes', whose masses depend strongly on the functional, and whose real carriers often hop as small polarons, while in our tests the electrons' masses of 12 semiconductors were 8% off HSE06's."}, "notes": ["A carrier's mass is the harmonic mean over directions.", "The distance to the next band is the least at one k-point, among the states within 0.1 eV of the edge.", "The remaining notes are on the crystal's structure and ground state.", "The gap in r²SCAN is typically 20 to 30% too narrow, by our tests."], "values": {"electron_mass_mₑ": 0.52, "electron_masses_by_direction_mₑ": {"in the ab plane": 0.51, "along c": 0.55}, "electron_density_of_states_mass_mₑ": 0.52, "effective_density_of_conduction_states_at_300_K_per_cm3": 9.3e+18, "conduction_bottom_at": "Γ", "distance_to_the_next_conduction_band_eV": 1.3, "hole_mass_mₑ": 3.9, "hole_masses_by_direction_mₑ": {"in the ab plane": 2.9, "along c": 15}, "hole_density_of_states_mass_mₑ": 9.7, "effective_density_of_valence_states_at_300_K_per_cm3": 7.6e+20, "valence_top_at": "Γ", "distance_to_the_next_valence_band_eV": 0.0}, "structure": {"cell": {"a": 5.01, "c": 8.535}, "sites": [["Cs", "1a", 0, 0, 0], ["Al", "1b", 0, 0, 0.5], ["S", "2d", "1/3", "2/3", 0.3111], ["O", "2d", "1/3", "2/3", 0.1412], ["O", "6i", 0.1731, 0.8269, 0.3687]], "relaxed_in": "r²SCAN", "starting_structure": "a calculated one from the Materials Cloud three-dimensional crystals database, as copied in the data set Massive Atomic Diversity"}, "ground_state": {"method": "r²SCAN", "program": "dft", "energy_above_hull_meV_per_atom": 31, "magnetic_order": "none"}, "notes_on_the_results": {"notes": ["The remaining notes are on the crystal's structure and ground state.", "The crystal lies 31 meV per atom above another structure of this formula, one from OQMD in space group P-3."]}, "run_times": {"this_property": ["r²SCAN single point with band energies, 2 runs (12 atoms, 75 k-points): 5 s (bands at 1 k-point) and 12 s (bands at 40 k-points) on 4 vCPUs (AMD EPYC).", "r²SCAN single point with band energies, 4 runs (12 atoms, 75 k-points): from 7 s (bands at 142 k-points) to 14 s (bands at 320 k-points) on 16 vCPUs (AMD EPYC), summing to 39 s.", "BoltzTraP2, band interpolation and Boltzmann transport (12 atoms, 5 bands, 363 irreducible k-points): 7 s on 4 vCPUs (AMD EPYC).", "Together these used 12 vCPU-minutes."]}}